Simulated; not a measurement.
{"formula": "CeUBr2Cl4", "space_group": "Pm", "property": "band gap", "method": {"name": "HSE06, without phonons or spin–orbit coupling", "program": "dft", "known_error": "We have no test on such magnets, and in our tests on four magnetic dioxides of actinides HSE06 missed the measured gap by 0.3 eV on average."}, "notes": ["Whether the gap is direct is judged in the zone of the magnetic cell, which is twice as large as the crystal's primitive cell and folds its bands.", "Spin–orbit coupling, which is left out, splits a partly filled f shell, and may change this gap markedly.", "The remaining notes are on the crystal's structure and ground state.", "The ground state's moments on uranium are the spins alone, without the orbital moments that spin–orbit coupling brings. The real moments on uranium, and their order, may be quite different, or they may vanish.", "r²SCAN+U can choose the wrong magnetic order, or give one to a crystal that really has none."], "caution": "The crystal's structure or ground state is in some doubt; see the notes after the results.", "values": {"band_gap_eV": 2.66, "gap_type": "direct", "least_direct_gap_eV": 2.66, "band_gap_with_spin_orbit_eV": null, "sizes_of_the_largest_moments_within_atomic_spheres_μB": {"U": 2.77, "Ce": 0.99}}, "structure": {"cell": {"a": 7.446, "b": 4.367, "c": 7.7, "beta": 117.05}, "sites": [["Ce", "1a", 0, 0, 0], ["U", "1b", 0.344, 0.5, 0.6736], ["Br", "1a", 0.3863, 0, 0.4122], ["Br", "1b", 0.9542, 0.5, 0.2581], ["Cl", "1a", 0.0708, 0, 0.6509], ["Cl", "1a", 0.5731, 0, 0.9336], ["Cl", "1b", 0.2693, 0.5, 0.0201], ["Cl", "1b", 0.7654, 0.5, 0.7393]], "relaxed_in": "r²SCAN+U (U = 1 eV on Ce and 1 eV on uranium)", "starting_structure": "a calculated one from the Open Quantum Materials Database"}, "ground_state": {"method": "r²SCAN+U", "program": "dft", "energy_above_hull_meV_per_atom": 0, "band_gap_eV": 0.87, "band_gap_with_spin_orbit_eV": 0.62, "magnetic_order": "antiferromagnetic", "kind_of_order_is_decided_in_this_method": false}, "notes_on_the_results": {"notes": ["HSE06 with spin–orbit coupling isn't set up here for magnets. The change that the coupling makes in r²SCAN+U would leave a gap of 2.40 eV, but what it does to this partly filled shell there needn't hold in HSE06.", "The remaining notes are on the crystal's structure and ground state.", "The magnetic order is undecided, since the lowest states are too close to rank with confidence.", "The gap depends on the order: in r²SCAN+U and on the same k-points, another state, with a net moment of 4.0 μB per formula unit, has a gap that is 0.06 eV narrower."]}, "run_times": {"this_property": ["HSE06 single point with band energies, with its SCF unconverged (16 atoms, 3×3×3 k-mesh, bands at 8 k-points, spin-polarised): 2.1 min on 32 vCPUs (Intel Xeon).", "HSE06 single point with band energies, 2 runs (16 atoms, 3×3×3 k-mesh, bands at 8 k-points, spin-polarised): 22 to 40 min each on 32 vCPUs (Intel Xeon).", "PBEsol+U single point, 2 runs (16 atoms, 8 k-points, spin-polarised): 41 s to 8.3 min each on 4 vCPUs (Intel Xeon).", "PBEsol+U search for the lowest filling of the orbitals (16 atoms, 8 k-points, spin-polarised, light settings): 3.8 min on 4 vCPUs (Intel Xeon).", "Together these used 35 vCPU-hours."]}}